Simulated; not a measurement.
{"formula": "C13H16FNO", "space_group": "P2_1", "property": "spin–orbit splittings at the band edges", "method": {"name": "r²SCAN with spin–orbit coupling", "program": "dft", "known_error": "In our tests on 11 semiconductors with no atom heavier than tellurium, r²SCAN's split-off energies were typically 5% under the measured ones (in Carrier and Wei, arXiv:cond-mat/0403409), while its gaps are usually too narrow, and its spin splittings have had only one test against measurement (Sakano et al., arXiv:1205.3005)."}, "notes": ["The bands, and so the gap, were made self-consistent with spin–orbit coupling, with no atom moved.", "Coordinates of k are in the reciprocal axes of the conventional cell.", "The remaining notes are on the crystal's structure and ground state.", "In a crystal of molecules, the gap in r²SCAN+rVV10 was typically 35 to 45% narrower than by G₀W₀ in our tests."], "structure": {"cell": {"a": 5.119, "b": 6.424, "c": 16.325, "beta": 90.86}, "sites": [["C", "2a", 0.0172, 0, 0.2226], ["C", "2a", 0.0365, 0.6738, 0.8363], ["C", "2a", 0.0967, 0.5151, 0.1151], ["C", "2a", 0.115, 0.0193, 0.9395], ["C", "2a", 0.1347, 0.3432, 0.1652], ["C", "2a", 0.161, 0.1328, 0.543], ["C", "2a", 0.1605, 0.2228, 0.6927], ["C", "2a", 0.1878, 0.3076, 0.6058], ["C", "2a", 0.2435, 0.6832, 0.8924], ["C", "2a", 0.2854, 0.8511, 0.9439], ["C", "2a", 0.3298, 0.8756, 0.6478], ["C", "2a", 0.3546, 0.957, 0.5604], ["C", "2a", 0.3595, 0.0519, 0.7099], ["H", "2a", 0.0365, 0.6593, 0.3008], ["H", "2a", 0.0379, 0.5697, 0.4549], ["H", "2a", 0.0404, 0.4281, 0.5951], ["H", "2a", 0.1472, 0.1525, 0.9791], ["H", "2a", 0.1369, 0.8031, 0.6545], ["H", "2a", 0.1863, 0.194, 0.481], ["H", "2a", 0.2308, 0.6456, 0.1191], ["H", "2a", 0.2978, 0.3356, 0.208], ["H", "2a", 0.3258, 0.8305, 0.5163], ["H", "2a", 0.3348, -0.0047, 0.7724], ["H", "2a", 0.3731, 0.4306, 0.7693], ["H", "2a", 0.3802, 0.3817, 0.6011], ["H", "2a", 0.4492, 0.8486, 0.9864], ["H", "2a", 0.4447, 0.62, 0.2935], ["H", "2a", 0.4742, 0.7535, 0.6603], ["H", "2a", 0.4463, 0.5153, 0.4482], ["O", "2a", 0.2426, 0.9689, 0.2485], ["N", "2a", 0.1881, 0.3872, 0.7534], ["F", "2a", 0.411, 0.5212, 0.8994]], "relaxed_in": "r²SCAN+rVV10", "starting_structure": "a measured one from the Crystallography Open Database"}, "values": {"r²SCAN_gap_without_the_coupling_eV": 3.88, "r²SCAN_gap_with_the_coupling_eV": 3.88, "valence_top_at": "Γ", "conduction_bottom_at": "near k = (0.5, 0.08, 0)", "valence_spin_splitting_meV": 0, "valence_spin_splitting_coefficient_α_eV_Å": "under 0.05", "conduction_spin_splitting_meV": 0, "conduction_spin_splitting_coefficient_α_eV_Å": "under 0.05"}, "ground_state": {"method": "r²SCAN+rVV10", "program": "dft", "energy_above_hull_meV_per_atom": 151, "magnetic_order": "none"}, "notes_on_the_results": {"notes": ["Without the coupling, neither edge is a threefold level that lies clear of the other bands, so no split-off energy is given.", "Spins at the valence edge: the band's two branches lie within 1 meV of each other. Near Γ they have no splitting that is linear in k, or one with a coefficient under 0.05 eV Å. The fit gives about 0.010, which is too small to be resolved here.", "Spins at the conduction edge: the band's two branches lie within 1 meV of each other. Near the zone-boundary point k = (0.5, 0, 0) they have no splitting that is linear in k, or one with a coefficient under 0.05 eV Å."]}, "run_times": {"this_property": ["r²SCAN single point, 2 runs (64 atoms): 11 s (18 k-points) and 20 s (72 k-points) on 16 vCPUs (AMD EPYC).", "r²SCAN single point with band energies, 3 runs (64 atoms, 18 k-points): from 14 s (bands at 15 k-points) to 24 s (bands at 57 k-points) on 16 vCPUs (AMD EPYC), summing to 53 s.", "r²SCAN+SOC single point with band energies (64 atoms, 18 k-points, with a search for the band edges over many further k-points): 2.3 min on 16 vCPUs (AMD EPYC).", "Together these used 59 vCPU-minutes."]}}